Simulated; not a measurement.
{"material": "amorphous SiO₂/largely crystalline HfO₂ with an oxide layer of 75% Y and 25% Sr", "family": "dipole layers between amorphous silica and largely crystalline hafnia", "design": {"dopant": "Sr", "codopant": "Y", "share": 75}, "added_cations_1e14_per_cm2": {"Sr": 1.81, "Y": 5.44}, "method": "Learned potentials made this structure. NEP89 quenched the two films, and PET-MAD relaxed them, and then, with every mass set to 25 u, melted the middle of the stack at 5000 K, held it at 3200 K for 4.5 ps, cooled it to 1400 K in 9 ps and then to 100 K, and relaxed it. r²SCAN at 500 eV (PAW, Γ point, dipole correction) then relaxed it for up to 12 steps, towards 0.12 eV/Å. Atoms tagged 0 stayed where the potentials put them, and those tagged 2 moved as one body. The undoped stacks' and crystalline oxides' values were calculated beforehand in the DFT code, with the same PAW files. A threshold shift is the vacuum step of a blank, which is the same stack with a layer of HfO₂, less this stack's.", "check_against_measurements": "This method missed its check: for six elements, differences between mean shifts were 0.32 V off, where 0.25 was allowed and predicting no change gives 0.44. That supports a large change's direction, and not its size. The other quantities are unchecked. Measured with Sr alone, in other stacks: the most negative of five caps of unknown dose (Kirsch et al., Applied Physics Letters, 2008), whose shifts were 0.25 to 0.6 V in size (Sivasubramani et al., VLSI Symposium 2007). Measured with Y alone, in other stacks: −0.14 V for 0.1 nm of its oxide, and −0.22 V for 0.7 nm (Zheng et al., IEEE Transactions on Electron Devices, 2022).", "limits": "There is no silicon channel, gate metal or fixed charge, and the layer was put at the interface by hand. The potentials have no explicit long-range electrostatics. PET-MAD's energies favour large dipoles more than r²SCAN's do, so it probably exaggerates differences between layers. The slab's free faces can set its gap. The melt's height is fixed by an assumed volume for each oxide, which the added thickness mostly repeats.", "note": "This is one small glass. Its step scatters from glass to glass by 0.6 to 1.2 V, depending on the layer, so only the mean of many is a prediction. A state's shares are as the DFT code divides it among the atoms, and another division would give other shares.", "zero_of_the_shifts": "The blank only adds HfO₂ to HfO₂, which should shift nothing, yet its vacuum step lies 0.26 ± 0.05 V from that of the stack with no layer, for an unknown cause. So the zero of these shifts is unsure by about that much, and those from the blank were mostly more negative than the measured ones.", "threshold_shift_of_all_cells_V": {"mean": -0.587, "standard_error": 0.08, "cells": 128, "mean_from_the_stack_with_no_layer": -0.322}, "r2SCAN": {"vacuum_step_hafnia_less_silica_eV": -0.466, "slab_gap_eV": 3.899, "highest_filled_state_shares": {"O": 0.95, "Si": 0.0, "Hf": 0.03, "Y": 0.02, "Sr": 0.0}, "lowest_empty_state_shares": {"O": 0.65, "Si": 0.27, "Hf": 0.01, "Y": 0.04, "Sr": 0.03}, "threshold_shift_V": -0.904, "largest_force_left_eV_per_angstrom": 0.116, "dopants": {"Sr": {"effective_coordination_number": 5.74, "oxygen_bond_angstrom": 2.56, "share_of_its_oxygens_on_Si": 0.75, "share_of_its_oxygens_on_Hf": 0.25}, "Y": {"effective_coordination_number": 5.45, "oxygen_bond_angstrom": 2.266, "share_of_its_oxygens_on_Si": 0.5, "share_of_its_oxygens_on_Hf": 0.54}}, "Si_O_Si_bridges": 42, "oxygens_on_one_Si": 13, "O_O_bonds": 0}, "structure_from_the_learned_potentials": {"cell_angstrom": [10.5, 10.5, 29.0], "elements": "O O Si O O O O Si Si O O Si O O O Si O O Si Si Si O O Si O O O Si O O Si Si O O O O O Si Si O O O Si Si O O Si O O Si O O O O O O O O O Si O Si Si O O O O Si Si O O Si Hf O O O Hf Hf O O O Hf O Hf O Hf Hf O O Hf Hf O O O O Hf O O O O Hf Hf O Hf Hf O O O O O O O O O Hf Hf Hf Hf O O O O O Hf O O Hf O O O O Hf O O O Hf Hf O O O Hf O O O Y Y Y O O O O O O Y O O Y Y O O Sr O Sr", "tags": "1000101110101100011011011111001100111011010100010001010111100101000010001122121211112122222221222112121221121122111212221221111111121222112212211111111111111111111", "positions_angstrom": [[9.969, 1.212, 11.792], [0.514, 7.755, 8.122], [7.578, 5.099, 6.161], [5.448, 2.96, 7.515], [8.529, 6.788, 12.679], [6.96, 9.418, 5.944], [9.101, 9.197, 12.106], [9.604, 4.707, 10.699], [2.802, 0.442, 9.667], [1.35, 4.02, 5.576], [5.299, 1.457, 12.511], [0.034, 3.964, 6.561], [1.404, 1.168, 9.997], [7.717, 0.557, 13.19], [3.249, 5.728, 5.807], [6.077, 6.374, 8.414], [7.47, 6.648, 5.587], [9.66, 5.962, 9.64], [0.601, 2.122, 11.034], [3.808, 7.034, 6.571], [6.491, 4.124, 10.485], [8.06, 4.509, 11.11], [5.039, 7.69, 5.742], [8.705, 0.252, 11.945], [5.935, 6.965, 13.546], [10.288, 3.285, 10.213], [7.192, 2.65, 9.711], [3.002, 7.443, 16.132], [6.71, 7.757, 7.848], [0.316, 5.029, 7.752], [7.764, 1.153, 9.29], [4.258, 0.154, 12.556], [4.504, 6.445, 7.945], [2.979, 3.756, 7.648], [5.986, 1.21, 15.051], [3.599, 10.482, 11.042], [0.135, 5.111, 11.898], [4.164, 3.02, 8.472], [1.31, 6.236, 11.635], [0.63, 7.576, 12.293], [4.05, 3.232, 5.324], [1.646, 6.258, 9.972], [5.555, 2.891, 5.909], [9.659, 7.893, 12.969], [9.461, 0.794, 8.755], [3.743, 1.508, 8.88], [9.966, 0.881, 7.225], [7.736, 0.222, 10.628], [0.534, 10.145, 6.913], [2.902, 4.169, 6.056], [2.411, 9.718, 8.652], [6.259, 5.902, 9.949], [6.595, 4.036, 5.396], [5.812, 4.305, 11.966], [0.008, 2.388, 6.949], [5.768, 4.832, 15.788], [3.447, 7.748, 17.699], [6.386, 8.994, 15.409], [5.173, 9.315, 12.944], [0.559, 6.25, 8.763], [9.084, 4.483, 5.995], [6.541, 1.683, 13.632], [1.488, 8.949, 7.566], [4.759, 3.755, 9.824], [8.576, 0.774, 6.415], [6.12, 1.372, 5.734], [6.996, 5.216, 7.696], [7.029, 0.372, 6.67], [5.471, 8.286, 14.29], [2.605, 8.134, 6.68], [6.599, 0.377, 8.294], [6.583, 7.89, 6.223], [2.006, 1.956, 17.882], [2.971, 8.898, 19.966], [6.596, 5.445, 23.668], [1.677, 0.197, 21.862], [4.473, 3.534, 19.569], [2.788, 8.944, 22.144], [10.119, 1.815, 14.706], [9.454, 3.695, 21.664], [5.578, 1.744, 19.862], [3.931, 4.143, 15.936], [2.71, 5.843, 12.251], [9.842, 3.995, 19.618], [4.154, 1.947, 23.632], [1.664, 8.973, 18.251], [0.202, 0.193, 23.249], [4.207, 0.197, 21.668], [9.402, 1.946, 23.623], [2.791, 1.946, 22.153], [8.038, 5.444, 22.14], [9.401, 5.449, 23.619], [6.597, 8.94, 23.668], [3.047, 1.928, 19.886], [1.345, 1.945, 23.676], [5.452, 0.191, 23.253], [4.204, 3.694, 21.669], [0.242, 9.082, 19.75], [3.17, 0.076, 17.933], [6.923, 3.692, 21.861], [4.349, 7.279, 19.505], [5.451, 7.192, 23.246], [5.84, 0.099, 17.873], [5.452, 3.693, 23.254], [8.04, 1.944, 22.146], [3.193, 1.868, 16.096], [3.724, 5.431, 19.941], [1.674, 3.695, 21.863], [8.305, 5.505, 19.961], [8.515, 7.41, 17.638], [9.452, 7.193, 21.657], [6.924, 0.193, 21.859], [3.405, 3.596, 17.889], [5.984, 6.962, 18.368], [7.067, 1.76, 18.398], [0.199, 3.694, 23.252], [7.056, 8.785, 18.436], [2.788, 5.446, 22.146], [1.344, 5.447, 23.67], [9.456, 0.198, 21.661], [0.439, 5.506, 19.981], [4.202, 7.192, 21.662], [6.597, 1.941, 23.672], [4.408, 0.141, 19.559], [8.374, 1.968, 19.927], [0.661, 0.213, 17.788], [9.86, 0.4, 19.441], [5.548, 8.972, 19.831], [0.96, 3.111, 16.54], [7.366, 3.03, 13.766], [8.365, 10.479, 18.133], [0.199, 7.194, 23.244], [8.194, 8.682, 20.026], [1.671, 7.195, 21.852], [4.154, 8.942, 23.619], [8.038, 8.943, 22.138], [9.534, 3.287, 15.928], [6.195, 3.696, 18.474], [6.922, 7.194, 21.851], [1.346, 8.941, 23.668], [9.724, 7.137, 19.567], [9.403, 8.945, 23.614], [4.152, 5.447, 23.624], [0.395, 2.23, 19.28], [3.648, 3.978, 12.034], [10.181, 6.896, 16.156], [4.456, 0.073, 15.961], [9.294, 4.426, 17.748], [1.719, 2.631, 12.092], [9.713, 8.295, 14.537], [8.931, 5.156, 15.281], [1.635, 8.313, 16.09], [4.024, 8.227, 15.111], [7.236, 5.151, 13.671], [2.872, 5.868, 15.883], [8.069, 2.258, 16.741], [7.236, 5.353, 17.503], [1.784, 2.005, 14.356], [0.608, 7.241, 18.082], [3.366, 3.606, 14.13], [6.852, 7.925, 11.386], [3.21, 0.346, 13.759], [8.548, 10.486, 15.505]]}, "structure_after_r2SCAN": {"cell_angstrom": [10.5, 10.5, 29.0], "elements": "O O Si O O O O Si Si O O Si O O O Si O O Si Si Si O O Si O O O Si O O Si Si O O O O O Si Si O O O Si Si O O Si O O Si O O O O O O O O O Si O Si Si O O O O Si Si O O Si Hf O O O Hf Hf O O O Hf O Hf O Hf Hf O O Hf Hf O O O O Hf O O O O Hf Hf O Hf Hf O O O O O O O O O Hf Hf Hf Hf O O O O O Hf O O Hf O O O O Hf O O O Hf Hf O O O Hf O O O Y Y Y O O O O O O Y O O Y Y O O Sr O Sr", "tags": "1000101110101100011011011111001100111011010100010001010111100101000010001122121211112122222221222112121221121122111212221221111111121222112212211111111111111111111", "positions_angstrom": [[9.932, 1.28, 11.689], [0.514, 7.755, 8.122], [7.578, 5.099, 6.161], [5.448, 2.96, 7.515], [8.643, 6.77, 12.508], [6.96, 9.418, 5.944], [9.262, 9.207, 12.022], [9.647, 4.721, 10.681], [2.803, 0.44, 9.65], [1.35, 4.02, 5.576], [5.413, 1.363, 12.432], [0.034, 3.964, 6.561], [1.391, 1.152, 9.938], [7.766, 0.423, 13.164], [3.249, 5.728, 5.807], [6.077, 6.374, 8.414], [7.47, 6.648, 5.587], [9.674, 5.995, 9.644], [0.608, 2.138, 10.958], [3.808, 7.034, 6.571], [6.53, 4.087, 10.449], [8.103, 4.488, 11.07], [5.039, 7.69, 5.742], [8.756, 0.229, 11.903], [6.051, 6.878, 13.314], [10.338, 3.326, 10.131], [7.22, 2.635, 9.676], [3.133, 7.242, 15.905], [6.71, 7.757, 7.848], [0.316, 5.029, 7.752], [7.776, 1.13, 9.288], [4.363, 0.078, 12.449], [4.504, 6.445, 7.945], [2.979, 3.756, 7.648], [6.03, 1.223, 15.005], [3.634, 10.458, 10.974], [0.211, 5.096, 11.86], [4.164, 3.02, 8.472], [1.401, 6.207, 11.577], [0.741, 7.571, 12.172], [4.05, 3.232, 5.324], [1.696, 6.206, 9.914], [5.555, 2.891, 5.909], [9.768, 7.857, 12.848], [9.461, 0.794, 8.755], [3.743, 1.508, 8.88], [9.966, 0.881, 7.225], [7.752, 0.178, 10.606], [0.534, 10.145, 6.913], [2.902, 4.169, 6.056], [2.411, 9.718, 8.652], [6.281, 5.879, 9.936], [6.595, 4.036, 5.396], [5.863, 4.188, 11.926], [0.008, 2.388, 6.949], [5.922, 4.679, 15.56], [3.578, 7.585, 17.459], [6.477, 8.906, 15.192], [5.263, 9.22, 12.765], [0.559, 6.25, 8.763], [9.084, 4.483, 5.995], [6.635, 1.605, 13.579], [1.488, 8.949, 7.566], [4.786, 3.76, 9.789], [8.576, 0.774, 6.415], [6.12, 1.372, 5.734], [6.996, 5.216, 7.696], [7.029, 0.372, 6.67], [5.57, 8.169, 14.087], [2.605, 8.134, 6.68], [6.599, 0.377, 8.294], [6.583, 7.89, 6.223], [2.102, 1.76, 17.666], [3.067, 8.689, 19.713], [6.693, 5.228, 23.413], [1.774, -0.02, 21.607], [4.551, 3.329, 19.331], [2.885, 8.727, 21.889], [10.209, 1.607, 14.49], [9.551, 3.478, 21.408], [5.668, 1.54, 19.631], [4.108, 3.932, 15.771], [2.788, 5.817, 12.21], [9.942, 3.8, 19.358], [4.251, 1.73, 23.377], [1.757, 8.774, 18.005], [0.299, -0.023, 22.994], [4.304, -0.019, 21.413], [9.5, 1.73, 23.368], [2.888, 1.73, 21.898], [8.135, 5.227, 21.885], [9.498, 5.233, 23.364], [6.695, 8.723, 23.413], [3.14, 1.717, 19.64], [1.442, 1.728, 23.421], [5.55, -0.026, 22.998], [4.302, 3.477, 21.414], [0.337, 8.884, 19.49], [3.242, -0.116, 17.696], [7.02, 3.475, 21.606], [4.452, 7.073, 19.264], [5.548, 6.975, 22.991], [5.918, -0.118, 17.658], [5.549, 3.476, 22.999], [8.137, 1.727, 21.89], [3.322, 1.715, 15.927], [3.829, 5.227, 19.698], [1.771, 3.478, 21.607], [8.391, 5.277, 19.685], [8.627, 7.214, 17.42], [9.549, 6.977, 21.402], [7.021, -0.024, 21.603], [3.443, 3.438, 17.691], [6.086, 6.739, 18.142], [7.134, 1.544, 18.162], [0.296, 3.478, 22.996], [7.14, 8.569, 18.21], [2.885, 5.23, 21.891], [1.441, 5.23, 23.415], [9.553, -0.018, 21.406], [0.529, 5.293, 19.766], [4.299, 6.975, 21.407], [6.694, 1.724, 23.417], [4.501, -0.073, 19.319], [8.46, 1.76, 19.671], [0.732, 0.01, 17.521], [9.946, 0.198, 19.191], [5.646, 8.76, 19.604], [1.057, 2.895, 16.273], [7.531, 2.913, 13.626], [8.441, 10.267, 17.905], [0.296, 6.977, 22.988], [8.296, 8.473, 19.78], [1.768, 6.978, 21.596], [4.251, 8.726, 23.363], [8.135, 8.726, 21.883], [9.631, 3.12, 15.666], [6.245, 3.474, 18.19], [7.019, 6.977, 21.596], [1.443, 8.724, 23.413], [9.824, 6.93, 19.322], [9.5, 8.728, 23.358], [4.25, 5.23, 23.368], [0.484, 2.029, 19.035], [3.69, 3.941, 11.956], [10.298, 6.664, 15.967], [4.549, -0.096, 15.772], [9.485, 4.328, 17.468], [1.748, 2.616, 12.0], [9.821, 8.17, 14.428], [9.073, 4.994, 15.006], [1.743, 8.074, 15.863], [4.129, 8.064, 14.891], [7.331, 5.059, 13.524], [3.058, 5.662, 15.686], [8.24, 2.105, 16.59], [7.36, 5.144, 17.308], [1.875, 1.86, 14.22], [0.741, 7.011, 17.872], [3.478, 3.445, 13.989], [6.997, 7.935, 11.262], [3.32, 0.217, 13.655], [8.756, 10.289, 15.386]]}, "run_times": ["melt and quench of 2 cells with the learned potential PET-MAD, 64 runs (163 atoms): 2,223 to 6,086 s each on 4 vCPUs (AMD EPYC, Intel Xeon).", "r²SCAN relaxation, 128 runs (163 atoms): 107 to 1,267 s each on 16 vCPUs (AMD EPYC, Intel Xeon).", "HSE06 single point, 4 runs (163 atoms): 440 to 743 s each on 16 vCPUs (AMD EPYC)."]}